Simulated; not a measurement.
{"formula": "UP2O6F2", "space_group": "P-3m1", "property": "magnetic ordering temperature, exchange couplings and magnons", "method": {"name": "r²SCAN+rVV10 fit to collinear orders' energies, with a classical Monte Carlo", "program": "The DFT code and UppASD 6.0.2", "known_error": "Our tests had too few crystals with such spins to give its error."}, "notes": ["These values belong to the calculated collinear order, which may well not be the real one, and another order would have others.", "The Curie–Weiss temperature is much rougher than an ordering temperature, and can have the wrong sign where couplings compete.", "With the same couplings, quantum spins S would have mean-field and Curie–Weiss temperatures (S + 1)/S times as large as these classical ones.", "The remaining notes are on the crystal's structure and ground state.", "A partly filled 5f shell has several states in r²SCAN, and a calculation can end in one that is up to 0.1 eV per atom above the lowest, with another gap and another ranking of the magnetic orders.", "The ground state's moments on uranium are the spins alone, without the orbital moments that spin–orbit coupling brings. The real moments on uranium, and their order, may be quite different, or they may vanish.", "r²SCAN puts the filled 5f levels of uranium too high and the empty ones too low, so the real gap may be much wider than r²SCAN's, as it was by 1.5 to 2 eV in our tests of three dioxides.", "With spin–orbit coupling a gap in r²SCAN+rVV10 is usually too narrow, so it needn't be nearer the real one than the gap without.", "r²SCAN+rVV10 can choose the wrong magnetic order, or give one to a crystal that really has none."], "caution": "Some of these results are doubtful; see the notes after them.", "values": {"neel_temperature_K": null}, "structure": {"cell": {"a": 5.807, "c": 5.157}, "sites": [["U", "1a", 0, 0, 0], ["P", "2d", "1/3", "2/3", 0.3099], ["O", "6i", 0.1882, 0.8118, 0.2337], ["F", "2d", "1/3", "2/3", 0.6116]], "relaxed_in": "r²SCAN+rVV10", "starting_structure": "a calculated one, made by putting other elements into a structure from the Materials Project or the Crystallography Open Database and relaxing it with the learned potential PET-OMat"}, "ground_state": {"method": "r²SCAN+rVV10", "program": "dft", "energy_above_hull_meV_per_atom": 0, "magnetic_order": "antiferromagnetic"}, "notes_on_the_results": {"notes": ["Those differ slightly, which adds to the error of any difference between the runs, and can by itself fail a check.", "Because of the f moments of U, none of the figures below is given as a value.", "The couplings are from the energies of collinear orders, with the relaxed crystal held. 6 runs were made, in cells of up to 22 atoms. The k-meshes have 36 points. The order's distortion, which is averaged out of the structure, is left out of these runs too. It lowers the calculated order, so the model can understate that order's stability and its ordering temperature.", "They are fitted to E = −Σ J e·e over pairs of unit vectors, so a positive J favours parallel spins. There are 3 couplings, out to 7.8 Å, which take in those of longer bonds. They have as many terms as there are energies, so nothing tests the fit. The spins are U 2.0 μB, by the orders' net moments. Spin–orbit coupling is left out, and the functional describes the f moments of U badly, so what follows may be far from the truth.", "The chief couplings in meV, each with the first atom's number of such neighbours and how their spins lie: U–U −0.02 (2 at 5.16 Å, opposed), −8.7 (6 at 5.81 Å, 67% opposed), −0.01 (12 at 7.77 Å, 33% opposed).", "All of one atom's couplings add up to: U +17.5 meV. In such a sum each counts as positive where it favours this order. In the model, parallel spins lie 35 meV per spin above this order, with the structure held.", "Cooled in UppASD, the model ends in a spiral or canted state, 4.4 meV per spin below this order. That gain is 33.4% of the cooled state's energy. In that state the U–U pairs at 5.81 Å that are parallel in this order have a mean cosine of −0.50, and the U–U pairs at 5.81 Å that are opposed in this order have a mean cosine of −0.50.", "In a classical Monte Carlo (UppASD) the cooled state orders at 32 K, against 101 K in mean field. That state isn't the collinear order that was calculated. In one direction its order has next to no stiffness, since its layers or chains are hardly coupled or since couplings cancel, and a lone layer or chain of such spins never quite orders. So the Monte Carlo's figure is only an estimate: the temperature at which the order spreads across the finite sample that was simulated, or across one of its layers. Whether and where the real crystal orders would depend on its anisotropy and on quantum fluctuations, which are left out. The Curie–Weiss temperature is −203 K for these classical spins.", "The remaining notes are on the crystal's structure and ground state.", "The crystal's relaxation moved far from the starting structure.", "In its magnetic order, a distortion strains the crystal by up to 1.2% and shifts atoms by up to 0.04 Å, which is averaged out in the structure that is given."]}, "run_times": {"this_property": ["r²SCAN+rVV10 single point, 2 runs (22 atoms, 36 k-points, spin-polarised): 5 to 8 s each on 16 vCPUs.", "r²SCAN+rVV10 single point, 2 runs (22 atoms, 36 k-points, spin-polarised): 20 to 27 s each on 4 vCPUs (AMD EPYC).", "r²SCAN+rVV10 single point, 2 runs (22 atoms, 36 k-points, spin-polarised): 11 to 12 s each on 16 vCPUs (AMD EPYC).", "UppASD, classical Heisenberg Monte Carlo temperature scan with the model's ground state (2 spins and 20 couplings per cell, supercells of some thousands of spins): 47 s on 16 vCPUs (AMD EPYC).", "Together these used 25 vCPU-minutes."]}}